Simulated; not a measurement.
{"step": "CH3CH2CH* → CH3CH2C* + H*", "face": "HfSi(210)", "about": "Part of a network of reactions for the thermal atomic layer deposition of HfSi on itself. The slab was cut from the crystal at rev-vdW-DF2's lattice (a = 6.878, b = 3.778, c = 5.234 Å), and is 6.0 Å thick, with its lowest 42% of atoms held and Si outermost. In rev-vdW-DF2 it had the lowest surface energy of 39 endings of 9 low-index faces that aren't polar, each in its smallest cell, at chemical potentials midway between those of the film's equilibria with its two neighbouring solids. In rev-vdW-DF2's tests of this slab with Cl, CO and an adatom, a finer k-mesh than the energies' moved an energy of adsorption by up to 0.004 eV (0.2%), a wider cell (where the site was the same) by 0.009 eV (0.5%), and more held layers by 0.07 eV (4.1%), where the percentages are of those energies' mean size.", "method": "Plane-wave PAW DFT in our DFT code. rev-vdW-DF2 made the structures and vibrations, from starts that learned potentials proposed, and r²SCAN+rVV10, optB88-vdW and RPBE are single points on those structures. optB88-vdW is close kin to rev-vdW-DF2, so their agreement shows little, and RPBE has no dispersion, so it binds large fragments too weakly. A star marks what is adsorbed. Each fragment is alone in its cell on a clean face, where a film that grows is crowded and rough. Energies are electronic, with no zero-point energy unless they say so. The slab is Hf24Si24, with its lowest 20 atoms held, in a cell of 1.07 nm² by 22.5 Å, with a dipole correction. Its k-mesh is 2×2 shifted for structures and 3×3 for energies, which are extrapolated from a Gaussian smearing of 0.2 eV. Each energy had a search for lower electronic states. rev-vdW-DF2's also tested for a magnet, and the other methods have spin only where it found one. Wavenumbers are with the slab held still, so by the reduced mass the stretch of a bond to one of its atoms is too low, by up to about half where that atom is much the lighter. Reactants and products are each at their lowest found, and apart, from runs that aren't among those timed here. Atoms count as bonded within 1.22 times the sum of their covalent radii plus 0.1 Å, and hollows of different stacking aren't told apart.", "search": "The learned potential PET-MAD began 18 scans and 40 guesses with the bonds half made, and refined the lowest, which it also tried at 24 other places. Another learned potential climbed from 32 copies of the lowest tops. DFT tried 4 of the lowest paths, and a lower one may exist. Moves between sites and conformers are taken to be faster than the step. One calculator jumped between all these structures, which is the likely cause of any warning on its trajectory's energy.", "known_errors": ["Against 15 barriers of small molecules on Ru, Rh, Ir and NiAl, derived from measurements (three are those of functionals that match molecular beams, one of them RPBE), the mean absolute error was 0.41 eV (46% of the mean size) in rev-vdW-DF2, 0.50 (55%) in r²SCAN+rVV10, 0.35 (39%) in optB88-vdW and 0.16 (18%) in RPBE. On average rev-vdW-DF2 put the 7 from the gas 0.56 eV (77%) too low, the 5 splittings on the surface 0.29 eV (31%) too low and the 3 recombinations 0.28 eV (22%) too high. In rev-vdW-DF2, 29 differences between them of over 0.2 eV (0.87 on average) were 58% off, and 86% had the right sign. So rev-vdW-DF2 missed our pass mark (0.2 eV and 25%, with differences under 50% off and 85% right in sign). RPBE met it. Trends between faces are barely tested. No measured case had a halogen, a precursor or a large ligand, or was on Mo or a silicide.", "A random 162 steps were searched again on PET-MAD alone, about three times as hard and from another seed. In rev-vdW-DF2 its top was over 0.1 eV lower (about 14% of a typical barrier) in 24, and that much higher in 11. Only 10 of the lower ones were converged saddles that lead to the products, and those were at most 0.5 eV lower.", "As a test of the program alone, VASP made r²SCAN+rVV10 single points on the same structures for 1099 steps of smaller fragments without spin. Its barriers differed from our DFT code's by a mean 0.004 eV (0.6% of their mean size), and by at most 0.03."], "outcome": "The top is a saddle that was converged on DFT's forces, with a negative curvature along its mode. DFT relaxations from its two sides gave the structures before and after it. Those could stop at 0.05 eV/Å, so either may be a shelf and no true minimum.", "top_above_the_reactants_eV": {"rev-vdW-DF2": 1.06, "r²SCAN+rVV10": 1.17, "optB88-vdW": 1.1, "RPBE": 1.1, "range": "0.11 eV, 10% of their mean size (0.11 eV without RPBE)"}, "reaction_energy_eV": {"rev-vdW-DF2": 0.4, "r²SCAN+rVV10": 0.43, "optB88-vdW": 0.39, "RPBE": 0.45, "range": "0.06 eV, 14% of their mean size (0.04 eV without RPBE)", "signs": "agree"}, "rates": {"about": "By transition-state theory, at kT/h over the highest in free energy of the top and the two sides, with no tunnelling, diffusion or count of equivalent paths. Where two fragments meet, a constant is per site, and is to be multiplied by both coverages. The adsorbate's atoms vibrate harmonically on a rigid slab, with imaginary modes and those under 50 cm⁻¹ raised to that, which understates the entropy of what is loosely bound.", "°C": [200, 300, 400], "forward": {"rev-vdW-DF2_zero_point_change_to_the_top_eV": -0.15, "rev-vdW-DF2_prefactor_over_the_top_at_300_°C_per_s": "1.2e+13", "log10_rate_constant_per_s": {"rev-vdW-DF2": [3.3, 5.0, 6.3], "r²SCAN+rVV10": [2.1, 4.1, 5.5], "optB88-vdW": [2.8, 4.7, 6.0], "RPBE": [2.9, 4.7, 6.0], "range": [1.2, 0.9, 0.8], "range_without_RPBE": [1.2, 0.9, 0.8]}}, "backward": {"rev-vdW-DF2_zero_point_change_to_the_top_eV": -0.03, "rev-vdW-DF2_prefactor_over_the_top_at_300_°C_per_s": "7.8e+12", "log10_rate_constant_per_s": {"rev-vdW-DF2": [6.0, 7.3, 8.1], "r²SCAN+rVV10": [5.3, 6.6, 7.6], "optB88-vdW": [5.6, 6.9, 7.8], "RPBE": [6.2, 7.4, 8.3], "range": [0.9, 0.8, 0.7], "range_without_RPBE": [0.7, 0.7, 0.5]}}}, "in_rev-vdW-DF2": {"apart": {"CH3CH2CH*": "C to 2 Hf and 1 Si; H to 1 Hf (×2); C to 1 Hf", "CH3CH2C*": "C to 2 Hf and 1 Si; C to 1 Hf; H to 1 Hf", "H*": "H to 2 Hf"}, "along_the_path": {"before": {"eV_against_the_top_on_the_structures_mesh": -1.05, "parting_C1–H2_Å": 1.12, "bonded": "C to 2 Hf and 1 Si; H to 1 Hf (×2); C to 1 Hf"}, "top": {"eV_against_the_top_on_the_structures_mesh": 0.0, "parting_C1–H2_Å": 1.7, "bonded": "C to 2 Hf and 1 Si; H to 1 Hf (×2); C to 1 Hf"}, "after": {"eV_against_the_top_on_the_structures_mesh": -0.73, "parting_C1–H2_Å": 2.74, "bonded": "C to 2 Hf and 1 Si; H to 2 Hf; C to 1 Hf; H to 1 Hf"}}, "at_the_top": {"bonds_to_the_slab_Å": {"C1–Si(s)": [1.96], "C1–Hf(s)": [2.18, 2.29], "H2–Hf(s)": [1.89], "C3–Hf(s)": [2.65], "H5–Hf(s)": [2.17]}, "own_bonds_Å": {"C1–C3": 1.5, "C3–H4": 1.1, "C3–H5": 1.16, "C3–C6": 1.53, "C6–H7": 1.1, "C6–H8": 1.1, "C6–H9": 1.1}, "bader_charge_e": -1.47, "bader_charges_e": {"C1": -1.24, "H2": -0.23, "C3": 0.01, "H4": 0.03, "H5": -0.09, "C6": 0.04, "H7": -0.0, "H8": 0.01, "H9": 0.0}, "work_function_eV": {"clean": 4.4, "with_it": 4.05}, "d_band_centre_of_the_bonded_atoms_when_clean_eV": 1.42, "largest_move_of_a_slab_atom_Å": 0.19, "wavenumbers_cm-1": "1017i 69 103 190 244 263 349 412 530 573 748 915 1042 1053 1086 1258 1297 1355 1433 1437 1471 1602 2321 2922 2941 3011 3019", "structure_Å": "C1 0.00 0.00 0.82; H2 -1.02 1.36 0.89; C3 -0.54 -0.73 2.01; H4 -1.46 -0.23 2.36; H5 -0.93 -1.79 1.75; C6 0.43 -0.96 3.18; H7 1.31 -1.52 2.85; H8 0.76 0.01 3.57; H9 -0.06 -1.52 3.99; Hf(s) -0.15 1.46 -0.79; Hf(s) -0.80 -1.75 -0.41; Si(s) 1.68 -0.63 0.04"}}, "run_times": ["a search for a fragment's poses with the learned potential PET-MAD (57 atoms): 428 s on 16 vCPUs (Intel Xeon).", "a search for a step's saddles with the learned potential PET-MAD (57 atoms): 507 s on 16 vCPUs (Intel Xeon).", "rev-vdW-DF2 search for a saddle and its ends in our DFT code, with the learned potential PET-MAD choosing the steps, 2 runs (57 atoms): 368 to 377 s each on 16 vCPUs (AMD EPYC).", "rev-vdW-DF2 relaxation of a slab in our DFT code (48 atoms): 69 s on 16 vCPUs (Intel Xeon).", "rev-vdW-DF2 single point on a slab in our DFT code, with a search for lower electronic states, 3 runs (48 to 57 atoms): 25 to 248 s each on 16 vCPUs (AMD EPYC, Intel Xeon).", "r²SCAN+rVV10 single point on a slab in our DFT code, with a search for lower electronic states, 2 runs (48 to 57 atoms): 77 to 90 s each on 16 vCPUs (AMD EPYC).", "optB88-vdW single point on a slab in our DFT code, with a search for lower electronic states, 2 runs (48 to 57 atoms): 44 to 50 s each on 16 vCPUs (AMD EPYC, Intel Xeon).", "RPBE single point on a slab in our DFT code, with a search for lower electronic states, 2 runs (48 to 57 atoms): 24 to 63 s each on 16 vCPUs (AMD EPYC).", "searches for saddles and their ends with a learned potential, and not DFT (57 atoms): 16 s on one shared H100.", "rev-vdW-DF2 force constants of an adsorbate by finite differences in our DFT code, 2 runs (57 atoms): 400 to 912 s each on 16 vCPUs (Intel Xeon)."]}